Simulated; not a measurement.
{"formula": "SrAg2Al", "space_group": "P6_3/mmc", "property": "optical response and colour of a metal", "method": {"name": "r²SCAN", "program": "dft", "known_error": "In our tests on 21 metals, its reflectance near 633 nm missed the measured one by 4 percentage points in the median, but by 19 to 28 in copper, TiN and AuAl₂, and in an earlier test by 38 in VN."}, "notes": ["The spectrum is that of independent particles, without local fields or spin–orbit coupling. The free electrons' damping isn't calculated, but taken as 0.1 eV. The transitions between bands are smeared by 0.1 eV, and their lifetimes, which would smooth peaks and dips, are left out.", "A reflectance is a flat surface's at normal incidence, and the colour is that of its mirror reflection in daylight. They and ε are means over polarisations. The film is free-standing and has that mean ε, and the sunlight is AM1.5G. The sphere is far smaller than the wavelength, and a value for a range is a mean over photon energy. The dip is the lowest clear local minimum from 390 to 750 nm, and its place is only rough.", "r²SCAN puts the filled d bands of Ag too high, so any transitions from them begin too low, in a true metal by some tenths of an eV.", "The lowest plasmon is taken as the first energy at which ε₁ rises through zero with an ε₂ under 2, or under 5 if that zero is sharp. The strongest peak of energy loss can lie far higher."], "values": {"unscreened_plasma_energy_of_free_electrons_eV": 6.03, "least_unscreened_plasma_energy_over_polarisations_eV": 3.15, "polarisation_of_plasmon_and_onset": "across c", "lowest_plasmon_eV": 3.22, "interband_onset_eV": null, "width_of_clear_window_above_plasmon_eV": 0.0, "reflectance_percent": {"450 nm": 62, "550 nm": 59, "633 nm": 58, "650 nm": 59}, "permittivity_at_633_nm": {"ε1": -5.8, "ε2": 7.8}, "dip_in_reflectance": {"wavelength_nm": 620, "reflectance_percent": 58}, "interband_ε2": {"0.5 eV": 15, "0.75 eV": 8.8, "1 eV": 15, "1.25 eV": 13, "1.5 eV": 6.3, "2 eV": 7.5, "3 eV": 2.9, "5 eV": 3.8}, "plasmonic_quality_−ε1/ε2_at_633_nm": 0.74, "colour_CIELAB": {"L*": 81, "a*": -1, "b*": -1, "C*": 2}, "sunlight_absorbed_by_an_opaque_piece_percent": 31, "daylight_through_a_10_nm_film_percent": 48, "width_of_hyperbolic_range_eV": 0.16, "absorption_of_a_small_sphere_in_water_um2_per_um3": {"400 to 700 nm": 48, "700 to 1350 nm": 4.6}, "mean_interband_ε2_from_800_to_2500_nm": 12}, "structure": {"cell": {"a": 4.579, "c": 10.847}, "sites": [["Sr", "2c", "1/3", "2/3", 0.25], ["Ag", "4f", "1/3", "2/3", 0.5475], ["Al", "2a", 0, 0, 0]], "relaxed_in": "r²SCAN", "starting_structure": "a guess, made by putting other elements into a known structure and scaling its cell"}, "ground_state": {"method": "r²SCAN", "program": "dft", "energy_above_hull_meV_per_atom": 35, "magnetic_order": "none"}, "notes_on_the_results": {"notes": ["The free electrons' plasma energy is 6.03 eV (7.0 across c and 3.2 along c). The plasmon is given for light polarised across c, where the crystal conducts best. With the transitions between bands, the lowest plasmon lies at 3.22 eV, where that polarisation's ε₁ rises through zero and ε₂, with the free electrons' part, is 1.9. By axis, the lowest plasmons are: 3.22 eV across c and none under 8 eV (a zero at 0.66 eV is too damped) along c.", "Up to 8 eV, the mean ε₂ of the transitions between bands has local peaks of 18 at 1.1 eV, 7.5 at 2.1 eV and 6.9 at 4.0 eV. For light polarised across c, the ε₂ of the transitions between bands is already over 1 at 0.3 eV, the lowest energy that is looked at, so no onset is given. It is over 1 at the plasmon, so no clear window, in which it would stay under 1, opens there.", "At 633 nm, by axis, ε is −8.3 + 7.9i across c and −0.89 + 7.7i along c. Depending on the polarisation, it reflects 66% across c and 40% along c, a contrast of 26 points.", "Between 0.5 and 5 eV, a small sphere of it in water absorbs with its most prominent peak at 2.94 eV, where its cross-section for each volume is 135 μm² per μm³ and ε is −3.3 + 1.7i for the polarisation that absorbs most. The sphere's plasmon needs ε₁ near −3.5 and a small ε₂.", "From 0.76 eV to 0.92 eV the crystal is hyperbolic: ε₁ is negative for one polarisation and positive for another, and in both larger in size than ε₂. The loss matters least at 0.84 eV, where ε is −73 + 17i across c and 17 + 13i along c. Its lower end is set by the positive ε₁, and just beyond it ε is 9.0 + 9.4i along c. Its upper end is set by the positive ε₁, and just beyond it ε is 22 + 23i along c."]}, "run_times": {"this_property": ["r²SCAN single point with independent-particle optics (8 atoms, 400 k-points, 119 bands, k·p interpolation between the k-points): 1.7 min on 4 vCPUs (Intel Xeon)."]}}